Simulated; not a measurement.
{"formula": "La2Pd4Pt2Ge", "space_group": "I4/mmm", "property": "plasma frequency and Fermi velocity", "method": {"name": "r²SCAN", "program": "The DFT code and BoltzTraP2 26.3.1", "known_error": "In our tests on 28 metals, its plasma frequencies missed the measured ones by 13% in the median and were mostly too high, most of all in the magnets Fe and FeSn, at 1.7 and 2.6 times the measured."}, "notes": ["BoltzTraP2 interpolated the bands from 1800 irreducible k-points. The sums over the Fermi surface are at 300 K, without spin–orbit coupling. The plasma frequency is Drude's, unscreened. All electrons are taken to have one mean free path λ, which isn't calculated. Correlations that make electrons heavier are left out."], "structure": {"cell": {"a": 6.255, "c": 8.89}, "sites": [["La", "4d", 0, 0.5, 0.25], ["Pd", "8h", 0.2781, 0.2781, 0], ["Pt", "4e", 0, 0, 0.2723], ["Ge", "2a", 0, 0, 0]], "relaxed_in": "r²SCAN", "starting_structure": "a calculated one from the Alexandria database"}, "values": {"plasma_frequency_eV": 2.27, "rms_fermi_velocity_1e5_m_per_s": 3.36, "resistivity_times_mean_free_path_1e-16_ohm_m2": 38.4, "lowest_plasma_frequency_eV": 2.02, "highest_plasma_frequency_eV": 2.71, "resistivity_times_mean_free_path_along_best_axis_1e-16_ohm_m2": 27.8, "resistivity_times_mean_free_path_along_worst_axis_1e-16_ohm_m2": 47.3}, "ground_state": {"method": "r²SCAN", "program": "dft", "energy_above_hull_meV_per_atom": 38, "magnetic_order": "none"}, "notes_on_the_results": {"notes": ["The plasma frequency is 2.02 eV in the ab plane and 2.71 along c, with a root mean square of 2.27. On their own k-mesh, these sums have 0.34 states per eV and atom at the Fermi level.", "The resistivity times λ is 47.3 × 10⁻¹⁶ Ω m² in the ab plane and 27.8 along c, with a harmonic mean of 38.4."]}, "run_times": {"this_property": ["r²SCAN single point with band energies (9 atoms, 245 k-points, bands at 50 k-points): 17 s on 4 vCPUs (AMD EPYC).", "r²SCAN single point with band energies, 9 runs (9 atoms, 245 k-points): from 9 s (bands at 126 k-points) to 42 s (bands at 320 k-points) on 16 vCPUs, summing to 3.2 min.", "BoltzTraP2, band interpolation and Boltzmann transport, 5 runs (9 atoms, 4 bands): from 3 s (50 irreducible k-points) to 30 s (1,800 irreducible k-points) on 4 vCPUs (AMD EPYC), summing to 54 s.", "Together these used 56 vCPU-minutes."]}}